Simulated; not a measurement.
{"formula": "Sc3Fe2Ge7", "space_group": "Cmmm", "property": "Bader charges", "method": {"name": "r²SCAN, with Bader's analysis of the density", "program": "our DFT code", "known_error": "In our tests on over 100 crystals, our DFT code's and VASP's mean charges of an element differed by 0.01 e in the median, and by about 0.3 e at most, in perchlorates, where our DFT code's match a calculation with all the electrons."}, "notes": ["Sites are numbered by element in the order of the structure's list, and are given only where an element's atoms differ by 0.05 e or more.", "A Bader charge is not an oxidation state: in a salt it's usually smaller, and in an alloy it also counts how the atoms share the space.", "Our own script averages the atoms' charges, and gives any maximum of the density on a bond between two like atoms of a non-metal or metalloid to those atoms.", "Electrons between the atoms, as in an electride, count as an atom's unless the density has a maximum there.", "The remaining notes are on the crystal's structure and ground state.", "r²SCAN puts the magnetic metals Cr, Fe and Co too low in energy beside many of their compounds, so one that has been made can seem unstable, most of all where that element is among its competing phases.", "r²SCAN can give a metal moments that are too large, or that the real one lacks, and can choose the wrong order."], "values": {"mean_charges_e": {"Sc": 1.57, "Fe": -0.38, "Ge": -0.56}, "charges_of_unlike_sites_e": {"Sc1": 1.53, "Sc2": 1.58, "Ge1": -0.63, "Ge2": -0.9, "Ge3": -0.41, "Ge4": -0.34}, "mean_basin_volumes_Å3": {"Sc": 11.8, "Fe": 13.8, "Ge": 20.2}}, "structure": {"cell": {"a": 4.182, "b": 24.356, "c": 4.007}, "sites": [["Sc", "2a", 0, 0, 0], ["Sc", "4j", 0, 0.316, 0.5], ["Fe", "4i", 0, 0.1285, 0], ["Ge", "2c", 0.5, 0, 0.5], ["Ge", "4i", 0, 0.2212, 0], ["Ge", "4i", 0, 0.4091, 0], ["Ge", "4j", 0, 0.0862, 0.5]], "relaxed_in": "r²SCAN", "starting_structure": "a calculated one from the Alexandria database"}, "ground_state": {"method": "r²SCAN", "program": "our DFT code", "energy_above_hull_meV_per_atom": 143, "magnetic_order": "antiferromagnetic"}, "notes_on_the_results": {"notes": ["The remaining notes are on the crystal's structure and ground state.", "The crystal's relaxation began in space group P2/m with 12 atoms in the primitive cell, and ended within 0.03 Å of the higher symmetry of space group Cmmm."]}, "run_times": {"this_property": ["Our DFT code, r²SCAN single point with Bader charges (24 atoms, 240 k-points, spin-polarised): 3.1 min on 16 vCPUs (Intel Xeon)."]}}